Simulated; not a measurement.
{"material": "amorphous Ge₂₅Ga₁₂Se₆₃", "nominal_atomic_percent": {"Ga": 12.0, "Ge": 25.0, "Se": 63.0}, "how_its_cells_were_made": "A learned potential (a NEP) cooled 6 melts of about 100 atoms (starting temperature 1200 K) at 0.7 K/ps, under 0.3 GPa, and another, PET-MAD, annealed them. VASP, in r²SCAN+rVV10 without spin, then relaxed each glass's atoms and volume at 0 K. The melts were cooled under a load, which was chosen to bring six trial glasses near their measured densities. So fast a quench leaves more disorder than a real glass has, and the composition may really crystallise or unmix.", "cell": "Number 6 of 6. One cell's values scatter about the glass's.", "atoms_in_the_cell": {"Ga": 12, "Ge": 25, "Se": 63}, "structure": {"method": "A learned potential's quench, last relaxed in r²SCAN+rVV10 by our DFT code.", "cubic_cell_side_angstrom": 14.109, "positions_angstrom": {"Ga": [[12.87, 8.25, 10.09], [10.28, 10.98, 10.39], [1.62, 0.29, 0.43], [1.09, 5.42, 2.37], [0.55, 1.55, 11.92], [3.21, 3.11, 7.89], [1.81, 9.05, 1.68], [7.67, 6.43, 6.14], [3.4, 11.27, 6.72], [0.0, 9.72, 5.04], [4.56, 8.56, 13.27], [8.67, 2.51, 2.88]], "Ge": [[11.6, 0.72, 3.83], [1.5, 8.38, 8.52], [12.35, 8.84, 1.8], [7.8, 3.39, 14.11], [13.72, 12.04, 8.02], [4.91, 4.86, 5.49], [5.55, 5.72, 2.18], [11.61, 0.23, 10.44], [6.81, 10.15, 1.53], [11.92, 6.35, 7.05], [10.8, 8.47, 12.71], [3.44, 12.39, 11.91], [2.94, 0.08, 7.73], [9.07, 14.09, 5.27], [2.7, 2.75, 2.69], [4.04, 6.21, 10.66], [9.41, 2.31, 11.18], [9.31, 7.6, 9.3], [6.86, 11.33, 12.13], [6.0, 3.73, 11.02], [13.73, 12.12, 2.26], [6.83, 11.43, 4.88], [0.29, 3.84, 13.94], [10.85, 8.16, 5.5], [10.42, 3.59, 5.76]], "Se": [[3.46, 12.22, 8.98], [0.87, 3.51, 3.87], [10.35, 7.9, 0.91], [2.27, 13.1, 5.74], [4.93, 11.55, 2.04], [11.65, 11.01, 2.41], [3.25, 10.23, 0.19], [11.02, 9.19, 8.8], [5.59, 13.29, 12.48], [8.26, 1.28, 0.89], [8.09, 11.78, 10.15], [3.65, 3.8, 10.34], [11.24, 12.63, 8.8], [7.35, 2.1, 9.97], [5.41, 9.64, 11.31], [11.08, 3.0, 3.22], [11.18, 0.75, 6.18], [9.62, 6.1, 4.74], [5.22, 10.03, 5.86], [10.13, 0.31, 12.29], [4.9, 3.28, 3.61], [6.65, 4.43, 7.0], [8.31, 11.06, 14.02], [6.36, 7.93, 0.69], [8.09, 9.85, 3.53], [12.95, 7.76, 3.97], [0.27, 3.91, 11.59], [4.85, 1.45, 7.46], [13.19, 5.39, 1.06], [3.76, 7.74, 8.87], [13.67, 1.62, 0.17], [5.59, 3.32, 13.32], [14.04, 6.58, 8.67], [2.98, 6.84, 12.63], [2.8, 0.86, 12.49], [2.55, 7.19, 2.98], [1.37, 10.85, 3.37], [9.39, 4.24, 12.54], [13.82, 0.06, 3.5], [6.4, 6.05, 10.74], [12.52, 10.98, 6.17], [2.59, 4.12, 0.67], [8.05, 4.8, 1.95], [13.81, 13.74, 10.88], [10.33, 5.55, 8.72], [0.46, 10.0, 9.94], [9.84, 13.43, 3.11], [14.07, 8.76, 0.25], [0.39, 12.38, 0.08], [7.66, 8.27, 7.73], [11.17, 2.38, 9.56], [11.59, 10.69, 12.35], [12.73, 4.28, 6.32], [2.0, 9.06, 6.3], [6.16, 13.12, 3.44], [8.72, 8.06, 11.61], [12.36, 6.9, 11.92], [3.07, 0.48, 2.28], [1.31, 1.7, 8.35], [8.23, 12.34, 6.59], [7.62, 1.79, 4.93], [2.83, 5.0, 6.52], [5.76, 6.87, 4.47]]}}, "density": {"method": "The volume that VASP's r²SCAN+rVV10 gave after the learned potential's quench.", "known_error": "It was about 4% under the measured density in 32 chalcogenide glasses and films.", "g_per_cm3": 4.51}, "thermal_conductivity": {"method": "Calculated by the harmonic theory of Allen and Feldman, in r²SCAN+rVV10 without spin, by our plane-wave PAW DFT code. That relaxed the cell's atoms again at its volume, to 0.003 eV/Å, and found its force constants by perturbation theory, at 420 eV and Γ. They were interpolated to 4×4×4 wavevectors, with the long-ranged forces of the Born charges. A mode's diffusivity sums its couplings to the others by the heat flux, and we gave that sum's delta function a Gaussian's standard deviation of 0.43 meV, which is four spacings of the lower half of the modes. The modes have Bose–Einstein statistics, and the structure is frozen at every temperature. Anharmonicity, the long free paths of sound waves, any electrons' heat and a film's interfaces are left out.", "known_error": "It usually reads low, and it failed its check on changes. For about 35 chalcogenide glasses and films at room temperature, it gave a median of about 0.75 of the measured value, and 0.6 to 1.15 for eight in ten. Most bulk selenides read about 0.7, as did Ge₂Sb₂Te₅, the best-measured film, while one laboratory's films and two Te-rich glasses mostly read high. It followed the changes among bulk Ge–Ga–Se glasses, but among like tellurides it did worse than assuming none. Other temperatures are unchecked, and many such glasses soften or crystallise below 600 K.", "at_300_k_w_per_m_k": 0.195, "along_x_y_and_z_at_300_k_w_per_m_k": [0.184, 0.208, 0.193], "by_temperature_w_per_m_k": {"100 K": 0.168, "150 K": 0.183, "200 K": 0.19, "250 K": 0.193, "300 K": 0.195, "400 K": 0.197, "500 K": 0.198, "600 K": 0.199}}, "dielectric_response": {"method": "Perturbation theory in r²SCAN+rVV10 by our DFT code, on one shifted k-point, with the ions' part from the harmonic modes at Γ. One soft mode can dominate that part in a cell.", "known_error": "These weren't checked against measurements, and defect levels in a quenched cell's gap can inflate them. In 99 chalcogenide cells the electronic constant was a median 6% above that of a method in VASP, and the static one 9%.", "electronic_dielectric_constant": 6.8, "static_dielectric_constant": 11.5, "mean_born_charges_e": {"Ga": 2.41, "Ge": 2.47, "Se": -1.44}}, "run_times": ["r²SCAN+rVV10 relaxation, perturbation theory with a field and Allen–Feldman sums in our DFT code (100 atoms): 3,200 s on 16 vCPUs (AMD EPYC)."]}